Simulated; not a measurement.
{"formula": "Sc8P3Te4S", "space_group": "R-3m", "property": "relaxed structure and formation energy", "method": {"name": "r²SCAN", "program": "dft", "known_error": "On compounds other than oxides and halides in our tests, it missed measured formation enthalpies by 0.06 eV per atom and volumes by 1.6% on average. Its competing phases and elements may have used any of our builds. Put on one zero, their energies agreed within 0.13 meV per atom in nine of ten, but about one magnetic run in fifty ended in another state."}, "notes": ["A learned potential took the relaxation's first steps, and DFT finished it. No distortion of lower symmetry was looked for, except any that an order of spins or orbitals brings, so the crystal may be unstable against one.", "The values with spin–orbit coupling rest on a further run, with no atom moved. All the others leave it out.", "The hull is built from a list of measured and predicted phases of these elements, in the same method. Most of those were relaxed by a learned potential and then loosely by DFT, which in a few left the potential's cell as it was.", "In our tests the cohesive energies of 22 transition metals missed by 0.4 eV per atom on average, and a compound carries its elements' errors in proportion.", "The states at the Fermi level are averaged over about 0.1 eV.", "A label such as Sc1 counts that element's sites, in the structure's order.", "The formation energy is relative to hcp Sc (ferromagnetic in r²SCAN, unlike the real metal; the moments lower that metal by about 40 meV per Sc atom), black P (measured enthalpies usually start from red P or else from white P, which lies higher), trigonal Te and orthorhombic S₈.", "Our list of phases has no other structure of this formula, so none was compared."], "structure": {"cell": {"a": 7.788, "c": 19.899}, "sites": [["Sc", "6c", 0, 0, 0.2351], ["Sc", "18h", 0.1642, 0.8358, 0.0985], ["P", "9d", 0.5, 0, 0.5], ["Te", "3a", 0, 0, 0], ["Te", "9e", 0.5, 0, 0], ["S", "3b", 0, 0, 0.5]], "relaxed_in": "r²SCAN", "before_relaxation": {"source": "a calculated one from the Alexandria database", "space_group": "R-3m", "cell": {"a": 7.776, "c": 19.987}, "sites": [["Sc", "6c", 0, 0, 0.2349], ["Sc", "18h", 0.1647, 0.8353, 0.0988], ["P", "9d", 0.5, 0, 0.5], ["Te", "3a", 0, 0, 0], ["Te", "9e", 0.5, 0, 0], ["S", "3b", 0, 0, 0.5]]}}, "values": {"formation_energy_eV_per_atom": -1.617, "energy_above_hull_meV_per_atom": 34, "cohesive_energy_eV_per_atom": 5.02, "band_gap_eV": 0.0, "states_at_fermi_level_per_eV_per_atom": 0.43, "unenhanced_sommerfeld_coefficient_mJ_per_K2_per_mol_of_atoms": 1.01, "density_g_per_cm3": 4.74, "volume_Å3_per_atom": 21.77, "magnetic_order": "none", "formation_energy_with_spin_orbit_eV_per_atom": -1.612, "band_gap_with_spin_orbit_eV": 0.0, "states_at_fermi_level_with_spin_orbit_per_eV_per_atom": 0.43, "dimensions_of_bonding": 3, "is_polar": false, "nearest_neighbours_Å": {"Sc–P": 2.61, "Sc–S": 2.65, "Sc–Te": 2.96}, "neighbours": {"Sc1": "3 P at 2.63 Å, 3 Te at 2.98 Å and 3 Sc at 3.51 Å [ScP₃Te₃ octahedron, angles 82 to 96°]", "Sc2": "2 P at 2.61 Å, 1 S at 2.65 Å, 3 Te (1 at 2.96 and 2 at 3.00 Å) and 3 Sc (1 at 3.51 and 2 at 3.54 Å) [ScP₂STe₃ octahedron, angles 81 to 96°]", "P": "6 Sc (4 at 2.61 and 2 at 2.63 Å)", "Te1": "6 Sc at 2.96 Å", "Te2": "6 Sc (2 at 2.98 and 4 at 3.00 Å)", "S": "6 Sc at 2.65 Å"}, "lowest_mixture_of_other_formulas": [{"formula": "Sc2PTe", "space_group": "P6_3/mmc", "share_of_atoms": 0.75, "formation_energy_eV_per_atom": -1.615, "structure_is_by_analogy": true}, {"formula": "Sc2TeS", "space_group": "P6_3/mmc", "share_of_atoms": 0.25, "formation_energy_eV_per_atom": -1.759, "structure_is_by_analogy": true}], "energy_above_that_mixture_meV_per_atom": 34}, "notes_on_the_results": {"notes": ["Through its 3 P and 3 Te, Sc1 shares edges with 12 Sc, and corners with 6 Sc (Sc–P/Te–Sc 180°). Through its 2 P, 3 Te and 1 S, Sc2 shares edges with 12 Sc, and corners with 6 Sc (Sc–P/S/Te–Sc 180°).", "No lower state came from starting with parallel or opposed spins. The first, coarse run had moments, which died in the relaxation."]}, "run_times": {"relaxation_and_ground_state": ["The learned potential PET-MAD, first guess at the structure, which DFT may not use (16 atoms): 11 s on 4 vCPUs (AMD EPYC).", "r²SCAN single point, 8 runs (16 atoms): from 14 s (98 k-points, light settings) to 40 s (98 k-points, spin-polarised, light settings) on 4 vCPUs (Intel Xeon), summing to 4.3 min.", "r²SCAN single point, 3 runs: from 11 s (16 atoms, 9×9×9 k-mesh) to 23 s (32 atoms, 49 k-points, spin-polarised, light settings) on 16 vCPUs, summing to 45 s.", "r²SCAN relaxation, 2 runs (16 atoms, 5×5×5 k-mesh, spin-polarised, 5 steps): 10 to 21 s each on 16 vCPUs.", "r²SCAN single point with band energies (16 atoms, 5×5×5 k-mesh, bands at 90 k-points): 11 s on 16 vCPUs (AMD EPYC).", "r²SCAN single point with density of states (16 atoms, 4×4×4 k-mesh, 8×8×8 k-mesh for the density of states): 18 s on 16 vCPUs (Intel Xeon).", "r²SCAN+SOC single point with density of states (16 atoms, 4×4×4 k-mesh, 8×8×8 k-mesh for the density of states): 28 s on 16 vCPUs (AMD EPYC).", "Together these used 53 vCPU-minutes."]}}